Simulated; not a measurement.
{"material": "NiAl(110) on N-ended Ta₂N(−12−11) (ε-Fe₂N structure)", "family": "metal films on conducting carbides and nitrides", "design": {"metal": "NiAl(110)", "substrate": "Ta2N(-12-11):N"}, "interface": "NiAl(110) on N-ended Ta₂N(−12−11) (ε-Fe₂N structure)", "metal_structure": "caesium chloride", "model": "A clean film on a clean face, at 0 K. It is strained to a common cell with at least six of its atoms to a layer, and never to a smaller one or a multiple of that, even where the two lattices match, so it usually meets the face at many different sites. The work of adhesion is the work to part them, or twice the metal's surface energy if that is less. The contact angle follows from it by the Young–Dupré equation.", "method": "r²SCAN+rVV10 with PAW at 450 eV, in the DFT code. The learned potential PET-MAD searched for the face's reconstruction and the film's placing, and DFT relaxed the lowest that it found, with the ceramic's lower half held and the film's outer layers rigid. There is no dipole correction. Each material's crystal and surface energy, and an insulator's band edges, were calculated once beforehand, and aren't among this design's timed runs.", "check_against_measurements": {"summary": "The work of adhesion was compared with published wetting, mostly read at second hand (Samsonov 1980, Xiao 1996, Nicholas 1998, Frage 2002, and others). Nearly all is of liquid drops, whose works were divided by 0.78, the median ratio of the liquids' measured tensions to the calculated surface energies. Only six pairs on these crystals were scored, too few for a verdict. Changes between Ag, Cu, Co and Ni on TiN were 0.89 J/m² off, against 1.68 for predicting none. The one change of substrate was 2.7 J/m² off, against a single doubtful angle for Co on ZrN, so the least change is supported only for a change of metal. On TiN and TiC, Ag, Cu, Co and Sn came out 0.5 to 1.2 J/m² too high. Pairs that reacted in the laboratory or were disputed were left out, though some are allowed here, such as Co on TiC. The angle was not scored, and the height is unchecked. Those six are all on the rock salt structure. Two that were found later, Cu on Mo₂C and Ag on Ti₂SnC, were missed by 0.1 and 0.2 J/m². The second was calculated to wet fully, so its value is just twice silver's surface energy. The other structures are unchecked, as are films of Sb, Bi and compounds.", "properties": {"work of adhesion": {"bar": "missed, with an error in a change of 1.30 J/m² where at most 0.45 was allowed, on 4 independent changes where 8 were needed", "least_change_taken_as_resolved": "1.5 J/m²"}}}, "known_limit": "The work to part is the strained film's, while the metal's surface energy is the unstrained one. The contact angle, the cap on the work of adhesion and any interface energy therefore mix the two, and may be biased where the strain changes the film's area by over 5%, as it does in this cell. The size of that bias wasn't calculated.", "warnings": ["This face's ending names its highest atoms, or an ionic crystal's highest cation, which needn't make up its whole outer plane.", "To fit the cell, the film is strained by over 7% in one direction, far more than a thick film would hold. The work to part is that strained film's, while the metal's surface energy, which sets the contact angle and caps the work of adhesion, is the unstrained one.", "The film is perfectly ordered, and none of its elements is let gather at a face. Its contact angle is only formal."], "work_of_adhesion_J_per_m2": 3.11, "work_to_part_J_per_m2": 3.11, "work_to_part_before_sides_relax_J_per_m2": 3.74, "work_to_part_by_PET_MAD_J_per_m2": 2.7, "given_back_as_sides_relax_J_per_m2": {"film": 0.19, "ceramic": 0.44}, "contact_angle_degrees": 56, "metal_surface_energy_J_per_m2": 2.0, "ceramic_surface_energy_mean_of_both_faces_J_per_m2": 2.78, "first_layer_above_highest_ceramic_atom_angstrom": 1.31, "first_layer_to_nearest_ceramic_atom": {"Al–Ta": {"least_angstrom": 2.67, "mean_angstrom": 2.84, "film_atoms": 8, "film_atoms_near_the_least": 7, "near_means_within_angstrom": 0.35}, "Al–N": {"least_angstrom": 1.9, "mean_angstrom": 2.64, "film_atoms": 8, "film_atoms_near_the_least": 3, "near_means_within_angstrom": 0.35}, "Ni–Ta": {"least_angstrom": 2.45, "mean_angstrom": 2.62, "film_atoms": 8, "film_atoms_near_the_least": 7, "near_means_within_angstrom": 0.35}, "Ni–N": {"least_angstrom": 1.99, "mean_angstrom": 2.84, "film_atoms": 8, "film_atoms_near_the_least": 2, "near_means_within_angstrom": 0.35}}, "in_the_top_angstrom_of_a_cell_of_the_bare_face": "3 N and 2 Ta", "area_angstrom2": 102.1, "film_principal_strains": [0.0783, 0.0253], "angle_as_laid_between_film_shortest_in_plane_bond_and_face_shortest_repeat_degrees": 9.6, "k_mesh": [4, 2, 1], "crystals": ["Ta₂N is indexed in P-31m, with a = 5.279 Å, c = 4.921 Å, as DFT relaxed it. It started from the Materials Project's entry mp-1079438, which PET-MAD relaxed first.", "NiAl is indexed in Pm-3m, with a = 2.857 Å, as DFT relaxed it. It started from the Crystallography Open Database's entry 9008802, which PET-MAD relaxed first."], "structure_relaxed_by_PET_MAD": {"cell_angstrom": [[7.217, 0.0, 0.0], [2.849, 14.149, 0.0], [0.0, 0.0, 26.589]], "elements": ["Ta", "Ta", "Ta", "Ta", "Ta", "Ta", "N", "N", "N", "N", "Ta", "Ta", "Ta", "Ta", "Ta", "Ta", "N", "N", "Ta", "Ta", "Ta", "Ta", "Ta", "Ta", "N", "N", "N", "N", "Ta", "Ta", "Ta", "Ta", "Ta", "Ta", "N", "N", "Ta", "Ta", "Ta", "Ta", "Ta", "Ta", "N", "N", "N", "N", "Ta", "Ta", "Ta", "Ta", "Ta", "Ta", "N", "N", "Ta", "Ta", "Ta", "Ta", "Ta", "Ta", "N", "N", "N", "N", "Ta", "Ta", "Ta", "Ta", "Ta", "Ta", "N", "N", "Al", "Al", "Al", "Al", "Al", "Al", "Al", "Al", "Ni", "Ni", "Ni", "Ni", "Ni", "Ni", "Ni", "Ni", "Al", "Al", "Al", "Al", "Al", "Al", "Al", "Al", "Ni", "Ni", "Ni", "Ni", "Ni", "Ni", "Ni", "Ni", "Al", "Al", "Al", "Al", "Al", "Al", "Al", "Al", "Ni", "Ni", "Ni", "Ni", "Ni", "Ni", "Ni", "Ni", "Al", "Al", "Al", "Al", "Al", "Al", "Al", "Al", "Ni", "Ni", "Ni", "Ni", "Ni", "Ni", "Ni", "Ni"], "positions_angstrom": [[1.958, 1.602, 5.676], [3.382, 8.676, 5.676], [7.266, 3.865, 5.649], [8.69, 10.94, 5.649], [5.224, 6.359, 5.649], [6.648, 13.434, 5.649], [7.007, 1.796, 5.5], [8.431, 8.871, 5.5], [3.145, 6.513, 5.501], [4.569, 13.588, 5.501], [2.906, 4.387, 5.88], [4.33, 11.462, 5.88], [4.875, 1.981, 5.88], [6.3, 9.056, 5.88], [8.278, 6.776, 5.95], [9.702, 13.851, 5.95], [6.759, 5.533, 6.813], [8.183, 12.608, 6.813], [5.252, 4.3, 7.81], [6.677, 11.374, 7.81], [7.16, 1.908, 7.843], [8.584, 8.983, 7.843], [3.284, 6.642, 7.844], [4.708, 13.716, 7.844], [3.113, 4.486, 7.971], [4.538, 11.561, 7.971], [5.013, 2.166, 7.97], [6.437, 9.24, 7.97], [4.836, 0.018, 8.198], [6.26, 7.093, 8.198], [0.973, 4.736, 8.197], [2.398, 11.811, 8.197], [2.894, 2.368, 8.208], [4.318, 9.442, 8.208], [1.424, 1.166, 9.18], [2.849, 8.241, 9.18], [8.581, 7.023, 10.188], [10.008, 14.1, 10.196], [3.299, 4.656, 10.173], [4.74, 11.749, 10.175], [5.227, 2.343, 10.19], [6.652, 9.398, 10.159], [5.054, 0.199, 10.41], [6.444, 7.272, 10.368], [1.158, 4.892, 10.386], [2.616, 11.976, 10.397], [0.916, 2.766, 10.463], [2.382, 9.845, 10.494], [2.919, 0.374, 10.457], [4.308, 7.474, 10.531], [6.225, 5.136, 10.616], [7.7, 12.204, 10.588], [4.734, 3.923, 11.625], [6.171, 10.958, 11.541], [3.23, 2.683, 12.556], [4.676, 9.763, 12.516], [5.214, 0.382, 12.632], [6.571, 7.455, 12.537], [1.307, 4.977, 12.555], [2.854, 12.091, 12.591], [1.116, 2.827, 12.521], [2.561, 9.967, 12.661], [3.098, 0.575, 12.514], [4.421, 7.678, 12.74], [4.199, 5.595, 12.855], [5.852, 12.623, 12.845], [6.277, 3.073, 12.879], [7.697, 10.201, 12.801], [1.037, 0.743, 12.827], [2.268, 7.867, 12.858], [8.053, 6.621, 13.703], [9.614, 13.684, 13.765], [11.932, 13.181, 15.214], [9.616, 9.829, 14.988], [12.322, 18.164, 15.098], [9.639, 15.003, 15.182], [14.34, 11.486, 15.133], [14.689, 21.918, 14.935], [9.761, 20.013, 15.036], [14.574, 16.511, 15.068], [14.348, 13.95, 15.216], [12.004, 10.679, 14.978], [14.702, 19.067, 15.175], [12.109, 15.738, 15.253], [9.483, 12.298, 15.211], [7.025, 8.926, 14.98], [12.423, 20.567, 15.014], [9.835, 17.577, 15.278], [13.289, 14.872, 17.159], [10.784, 11.359, 17.082], [13.513, 20.174, 17.09], [10.977, 16.655, 17.168], [8.394, 13.13, 17.155], [13.121, 9.607, 17.04], [11.144, 21.957, 16.971], [15.84, 18.408, 17.172], [13.178, 12.21, 17.14], [10.703, 8.701, 16.994], [13.444, 17.472, 17.126], [10.822, 14.038, 17.136], [8.38, 10.464, 17.037], [15.957, 21.172, 16.987], [11.056, 19.321, 17.046], [8.488, 15.73, 17.132], [12.051, 13.121, 19.069], [9.534, 9.584, 19.069], [12.217, 18.427, 19.069], [9.701, 14.89, 19.069], [14.401, 11.352, 19.069], [14.734, 21.964, 19.069], [9.867, 20.196, 19.069], [14.567, 16.658, 19.069], [14.484, 14.005, 19.069], [11.968, 10.468, 19.069], [14.65, 19.311, 19.069], [12.134, 15.774, 19.069], [9.618, 12.237, 19.069], [7.101, 8.699, 19.069], [12.3, 21.08, 19.069], [9.784, 17.543, 19.069], [13.309, 14.89, 21.089], [10.793, 11.352, 21.089], [13.475, 20.196, 21.089], [10.959, 16.658, 21.089], [8.443, 13.121, 21.089], [13.143, 9.584, 21.089], [11.125, 21.964, 21.089], [15.826, 18.427, 21.089], [13.226, 12.236, 21.089], [10.71, 8.699, 21.089], [13.392, 17.543, 21.089], [10.876, 14.005, 21.089], [8.36, 10.468, 21.089], [15.909, 21.08, 21.089], [11.042, 19.311, 21.089], [8.526, 15.774, 21.089]]}, "structure_relaxed_by_DFT": {"cell_angstrom": [[7.217, 0.0, 0.0], [2.849, 14.149, 0.0], [0.0, 0.0, 26.589]], "elements": ["Ta", "Ta", "Ta", "Ta", "Ta", "Ta", "N", "N", "N", "N", "Ta", "Ta", "Ta", "Ta", "Ta", "Ta", "N", "N", "Ta", "Ta", "Ta", "Ta", "Ta", "Ta", "N", "N", "N", "N", "Ta", "Ta", "Ta", "Ta", "Ta", "Ta", "N", "N", "Ta", "Ta", "Ta", "Ta", "Ta", "Ta", "N", "N", "N", "N", "Ta", "Ta", "Ta", "Ta", "Ta", "Ta", "N", "N", "Ta", "Ta", "Ta", "Ta", "Ta", "Ta", "N", "N", "N", "N", "Ta", "Ta", "Ta", "Ta", "Ta", "Ta", "N", "N", "Al", "Al", "Al", "Al", "Al", "Al", "Al", "Al", "Ni", "Ni", "Ni", "Ni", "Ni", "Ni", "Ni", "Ni", "Al", "Al", "Al", "Al", "Al", "Al", "Al", "Al", "Ni", "Ni", "Ni", "Ni", "Ni", "Ni", "Ni", "Ni", "Al", "Al", "Al", "Al", "Al", "Al", "Al", "Al", "Ni", "Ni", "Ni", "Ni", "Ni", "Ni", "Ni", "Ni", "Al", "Al", "Al", "Al", "Al", "Al", "Al", "Al", "Ni", "Ni", "Ni", "Ni", "Ni", "Ni", "Ni", "Ni"], "positions_angstrom": [[1.958, 1.602, 5.676], [3.382, 8.676, 5.676], [7.266, 3.865, 5.649], [8.69, 10.94, 5.649], [5.224, 6.359, 5.649], [6.648, 13.434, 5.649], [7.007, 1.796, 5.5], [8.431, 8.871, 5.5], [3.145, 6.513, 5.501], [4.569, 13.588, 5.501], [2.906, 4.387, 5.88], [4.33, 11.462, 5.88], [4.875, 1.981, 5.88], [6.3, 9.056, 5.88], [8.278, 6.776, 5.95], [9.702, 13.851, 5.95], [6.759, 5.533, 6.813], [8.183, 12.608, 6.813], [5.252, 4.3, 7.81], [6.677, 11.374, 7.81], [7.16, 1.908, 7.843], [8.584, 8.983, 7.843], [3.284, 6.642, 7.844], [4.708, 13.716, 7.844], [3.113, 4.486, 7.971], [4.538, 11.561, 7.971], [5.013, 2.166, 7.97], [6.437, 9.24, 7.97], [4.836, 0.018, 8.198], [6.26, 7.093, 8.198], [0.973, 4.736, 8.197], [2.398, 11.811, 8.197], [2.894, 2.368, 8.208], [4.318, 9.442, 8.208], [1.424, 1.166, 9.18], [2.849, 8.241, 9.18], [8.582, 7.029, 10.174], [10.019, 14.098, 10.18], [3.308, 4.673, 10.153], [4.754, 11.76, 10.162], [5.251, 2.337, 10.169], [6.661, 9.4, 10.148], [5.067, 0.188, 10.384], [6.457, 7.25, 10.364], [1.152, 4.907, 10.361], [2.611, 11.988, 10.376], [0.94, 2.765, 10.464], [2.394, 9.851, 10.484], [2.928, 0.382, 10.462], [4.313, 7.496, 10.513], [6.225, 5.122, 10.575], [7.697, 12.194, 10.543], [4.743, 3.91, 11.593], [6.174, 10.95, 11.536], [3.225, 2.655, 12.489], [4.679, 9.736, 12.516], [5.218, 0.376, 12.588], [6.58, 7.412, 12.513], [1.321, 4.99, 12.52], [2.837, 12.095, 12.568], [1.124, 2.844, 12.524], [2.581, 9.97, 12.613], [3.115, 0.562, 12.522], [4.438, 7.655, 12.712], [4.152, 5.573, 12.809], [5.851, 12.614, 12.831], [6.288, 3.037, 12.835], [7.7, 10.163, 12.772], [1.031, 0.71, 12.784], [2.259, 7.858, 12.805], [8.047, 6.613, 13.698], [9.607, 13.663, 13.748], [11.93, 13.186, 15.183], [9.597, 9.79, 14.97], [12.32, 18.175, 15.037], [9.626, 15.033, 15.12], [14.35, 11.498, 15.059], [14.657, 21.903, 14.908], [9.757, 20.055, 15.048], [14.558, 16.538, 15.0], [14.344, 13.948, 15.18], [11.966, 10.687, 14.921], [14.708, 19.139, 15.141], [12.103, 15.734, 15.161], [9.495, 12.276, 15.17], [6.94, 8.932, 14.898], [12.421, 20.583, 14.967], [9.806, 17.635, 15.226], [13.277, 14.894, 17.083], [10.767, 11.357, 17.022], [13.511, 20.204, 17.032], [10.976, 16.672, 17.08], [8.392, 13.14, 17.086], [13.105, 9.63, 16.972], [11.143, 21.977, 16.894], [15.827, 18.434, 17.118], [13.174, 12.195, 17.063], [10.7, 8.716, 16.957], [13.442, 17.498, 17.047], [10.808, 14.066, 17.068], [8.352, 10.453, 16.972], [15.945, 21.229, 16.951], [11.072, 19.325, 16.993], [8.476, 15.775, 17.048], [12.044, 13.14, 18.988], [9.528, 9.602, 18.988], [12.21, 18.446, 18.988], [9.694, 14.908, 18.988], [14.394, 11.371, 18.988], [14.727, 21.983, 18.988], [9.86, 20.215, 18.988], [14.561, 16.677, 18.988], [14.478, 14.024, 18.988], [11.961, 10.487, 18.988], [14.644, 19.33, 18.988], [12.127, 15.793, 18.988], [9.611, 12.256, 18.988], [7.095, 8.718, 18.988], [12.294, 21.099, 18.988], [9.777, 17.562, 18.988], [13.302, 14.909, 21.008], [10.786, 11.371, 21.008], [13.469, 20.215, 21.008], [10.952, 16.677, 21.008], [8.436, 13.14, 21.008], [13.136, 9.603, 21.008], [11.118, 21.983, 21.008], [15.819, 18.446, 21.008], [13.219, 12.256, 21.008], [10.703, 8.718, 21.008], [13.386, 17.562, 21.008], [10.869, 14.024, 21.008], [8.353, 10.487, 21.008], [15.902, 21.099, 21.008], [11.035, 19.33, 21.008], [8.519, 15.793, 21.008]]}, "run_times": ["search of a film's placings with PET-MAD (136 atoms): 146 s on 16 vCPUs (AMD EPYC).", "r²SCAN+rVV10 relaxation of a slab, 5 runs (64 to 136 atoms): 52 to 293 s each on 16 vCPUs (AMD EPYC, Intel Xeon)."]}